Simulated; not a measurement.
{"formula": "CsRb4CuSb2", "space_group": "R-3m", "property": "band gap", "method": {"name": "HSE06, without phonons or spin–orbit coupling, but for the values that name the coupling", "program": "dft", "known_error": "In our tests on 80 compounds of Cu or Ag, HSE06 missed the measured gap by 0.35 eV on average, and was usually too narrow."}, "notes": ["The change that spin–orbit coupling makes to the gap is from HSE06 made self-consistent with it.", "Coordinates of k are in the reciprocal axes of the conventional cell."], "structure": {"cell": {"a": 6.162, "c": 28.793}, "sites": [["Cs", "3a", 0, 0, 0], ["Rb", "6c", 0, 0, 0.14], ["Rb", "6c", 0, 0, 0.2834], ["Cu", "3b", 0, 0, 0.5], ["Sb", "6c", 0, 0, 0.4141]], "relaxed_in": "r²SCAN+rVV10", "starting_structure": "a calculated one from the Open Quantum Materials Database"}, "values": {"band_gap_eV": 1.52, "gap_type": "indirect", "valence_top_at": "zone-boundary point k = (0.5, 0, 0.5)", "conduction_bottom_at": "Γ", "least_direct_gap_eV": 1.84, "least_direct_gap_at": "Γ", "band_gap_with_spin_orbit_eV": 1.4, "least_direct_gap_with_spin_orbit_eV": 1.7}, "ground_state": {"method": "r²SCAN+rVV10", "program": "dft", "energy_above_hull_meV_per_atom": 5, "band_gap_eV": 1.31, "band_gap_with_spin_orbit_eV": 1.23, "magnetic_order": "none"}, "run_times": {"this_property": ["HSE06 single point with band energies, 2 runs (8 atoms): 8 s (16 k-points, bands at 2 k-points) and 15 s (49 k-points, bands at 5 k-points) on 16 vCPUs (AMD EPYC).", "HSE06+SOC single point with band energies (8 atoms, 16 k-points, bands at 2 k-points): 1.9 min on 16 vCPUs (Intel Xeon).", "Together these used 36 vCPU-minutes."]}}